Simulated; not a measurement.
{"formula": "NiCuGa2", "space_group": "Pnma", "property": "Bader charges", "method": {"name": "r²SCAN, with Bader's analysis of the density", "program": "our DFT code", "known_error": "In our tests on over 100 crystals, our DFT code's and VASP's mean charges of an element differed by 0.01 e in the median, and by about 0.3 e at most, in perchlorates, where our DFT code's match a calculation with all the electrons."}, "notes": ["Sites are numbered by element in the order of the structure's list, and are given only where an element's atoms differ by 0.05 e or more.", "A Bader charge is not an oxidation state: in a salt it's usually smaller, and in an alloy it also counts how the atoms share the space.", "Our own script averages the atoms' charges, and gives any maximum of the density on a bond between two like atoms of a non-metal or metalloid to those atoms.", "Electrons between the atoms, as in an electride, count as an atom's unless the density has a maximum there."], "structure": {"cell": {"a": 5.03, "b": 3.798, "c": 10.901}, "sites": [["Ni", "4c", 0.0118, 0.25, 0.1789], ["Cu", "4c", 0.0355, 0.25, 0.4132], ["Ga", "4c", 0.1495, 0.25, 0.9532], ["Ga", "4c", 0.1773, 0.25, 0.696]], "relaxed_in": "r²SCAN", "starting_structure": "a calculated one from the Alexandria database"}, "values": {"mean_charges_e": {"Ni": -0.36, "Cu": -0.15, "Ga": 0.25}, "charges_of_unlike_sites_e": {"Ga1": 0.22, "Ga2": 0.28}, "mean_basin_volumes_Å3": {"Ni": 12.7, "Cu": 12.7, "Ga": 13.4}}, "ground_state": {"method": "r²SCAN", "program": "our DFT code", "energy_above_hull_meV_per_atom": 106, "magnetic_order": "none"}, "run_times": {"this_property": ["Our DFT code, r²SCAN single point with Bader charges (16 atoms, 420 k-points): 45 s on 16 vCPUs (Intel Xeon)."]}}